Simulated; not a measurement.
{"formula": "TmOI", "space_group": "P4/nmm", "property": "infrared spectrum", "method": {"name": "r²SCAN+rVV10, from the harmonic vibrations at Γ and the Born charges, with the response to a field in r²SCAN", "program": "our DFT code", "known_error": "In our tests of r²SCAN on 200 measured infrared and Raman lines of 41 crystals, half of the frequencies were within 1.6% and nine in ten within 7%, soft ones worst, but no intensity was compared with a measurement; none of those tests used our PAW files with 4f in the core."}, "notes": ["By symmetry, the optical modes are 2A1g + B1g + 3Eg, seen in Raman spectra alone; and 2A2u + 2Eu, seen in infrared spectra alone.", "Only a few kinds of bond are examined in naming a mode's motion, so it may also stretch others.", "The lines are at their harmonic, transverse frequencies. Stability away from Γ wasn't calculated. Intensities are areas, averaged over directions and for a mole of the formula as it's written. A relative one has the largest as 100, and is null where symmetry forbids the line. Brackets give the direction of the field that is absorbed. Only the main shares of the kinetic energy are given.", "The values leave out spin–orbit coupling.", "The remaining notes are on the crystal's structure and ground state.", "Tm is calculated as trivalent, with its 4f electrons held in the core, so their moment and levels are left out. Its PAW file is pslibrary's, regenerated with an added f projector that was set by agreement with VASP.", "Tm's empty 4f level may really lie below the conduction band, and narrow the gap.", "The gap in r²SCAN+rVV10 is usually too narrow, unless a real 4f level lies inside it.", "With spin–orbit coupling a gap in r²SCAN+rVV10 is usually too narrow, so it needn't be nearer the real one than the gap without.", "The ground state's values with spin–orbit coupling are our DFT code's without it, plus the changes that VASP finds in r²SCAN, since our DFT code can't add it with our PAW files that hold 4f electrons in the core."], "caution": "The crystal's structure or ground state is in some doubt; see the notes after the results.", "structure": {"origin_choice": 2, "cell": {"a": 3.85, "c": 9.156}, "sites": [["Tm", "2c", 0.25, 0.25, 0.1155], ["O", "2a", 0.75, 0.25, 0], ["I", "2c", 0.25, 0.25, 0.6786]], "relaxed_in": "r²SCAN+rVV10", "starting_structure": "a measured one from the Crystallography Open Database"}, "values": {"infrared_active_lines": 4, "strongest_line_cm-1": 381, "its_intensity_km_per_mol": 1174, "total_intensity_km_per_mol": 1599, "highest_polar_longitudinal_frequency_cm-1": 575, "lines": [{"frequency_cm-1": 55, "symmetry": "Eg", "relative_intensity": null, "raman_active": true, "kinetic_energy": "I 100%"}, {"frequency_cm-1": 59, "symmetry": "Eu (⊥ c)", "relative_intensity": 6, "raman_active": false, "kinetic_energy": "I 59%, Tm 39%"}, {"frequency_cm-1": 99, "symmetry": "A1g", "relative_intensity": null, "raman_active": true, "kinetic_energy": "I 95%"}, {"frequency_cm-1": 116, "symmetry": "A2u (∥ c)", "relative_intensity": 1, "raman_active": false, "kinetic_energy": "I 59%, Tm 39%"}, {"frequency_cm-1": 122, "symmetry": "Eg", "relative_intensity": null, "raman_active": true, "kinetic_energy": "Tm 99%"}, {"frequency_cm-1": 182, "symmetry": "A1g", "relative_intensity": null, "raman_active": true, "kinetic_energy": "Tm 95%"}, {"frequency_cm-1": 381, "symmetry": "Eu (⊥ c)", "relative_intensity": 100, "raman_active": false, "kinetic_energy": "O 93%", "motion": "stretches Tm–O"}, {"frequency_cm-1": 391, "symmetry": "B1g", "relative_intensity": null, "raman_active": true, "kinetic_energy": "O 100%", "motion": "stretches Tm–O"}, {"frequency_cm-1": 517, "symmetry": "A2u (∥ c)", "relative_intensity": 29, "raman_active": false, "kinetic_energy": "O 93%", "motion": "stretches Tm–O"}, {"frequency_cm-1": 547, "symmetry": "Eg", "relative_intensity": null, "raman_active": true, "kinetic_energy": "O 100%", "motion": "stretches Tm–O"}]}, "ground_state": {"method": "r²SCAN+rVV10", "program": "our DFT code", "energy_above_hull_meV_per_atom": 0, "magnetic_order_without_4f_moments": "none"}, "notes_on_the_results": {"notes": ["The Born charges, as means over directions and each element's atoms, are 3.84 for Tm, −2.65 for O and −1.19 for I. A line's dipole needn't follow from the mean Born charges, since their principal values run from 2.95 to 4.28 for Tm and from −1.41 to −0.74 for I.", "The remaining notes are on the crystal's structure and ground state.", "Learned potentials relaxed some other structures of this formula and put them higher, and DFT didn't calculate them, so one may still be lower.", "The ground state's band edges weren't searched for again with spin–orbit coupling, so its gap with that may be too wide."]}, "run_times": {"this_property": ["Our DFT code, r²SCAN+rVV10 finite-difference Γ-point phonons with their ground state (6 atoms, 72 k-points): 53 s on 16 vCPUs (AMD EPYC).", "Our DFT code, r²SCAN DFPT permittivity and Born charges with their ground state (6 atoms, 72 k-points, 480-point k-mesh for the field's response in a reduced basis, 1,536-point k-mesh for the sum of the electric susceptibility): 4.3 min on 4 vCPUs (AMD EPYC).", "Together these used 31 vCPU-minutes."]}}